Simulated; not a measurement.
{"material": "amorphous Ti₅₁Ta₂₄Te₂₅ oxide", "nominal_atomic_percent": {"O": 67.95, "Ta": 7.69, "Te": 8.01, "Ti": 16.35}, "how_its_cells_were_made": "The learned potential PET-MAD-S 1.6 cooled 6 melts of about 102 atoms (starting temperature 3000 to 4100 K) at 66 to 90 K/ps, with its pressure corrected to DFT's, to 45% of their starting temperature, and then to 300 K in a few ps. VASP, in r²SCAN+rVV10 without spin, then relaxed each glass's atoms and volume at 0 K. Springs kept the hot anions from pairing. So fast a quench leaves more disorder than a real glass has, and the composition may really crystallise or unmix.", "cell": "Number 6 of 6. One cell's values scatter about the glass's.", "atoms_in_the_cell": {"O": 70, "Ta": 8, "Te": 8, "Ti": 17}, "structure": {"method": "A learned potential's quench, last relaxed in r²SCAN+rVV10 by our DFT code.", "cubic_cell_side_angstrom": 11.103, "positions_angstrom": {"O": [[8.1, 8.25, 8.26], [2.74, 1.13, 1.15], [4.21, 8.87, 6.17], [2.92, 6.57, 10.39], [2.76, 8.31, 8.46], [4.61, 4.96, 7.79], [6.91, 10.57, 7.18], [9.06, 0.98, 5.4], [8.27, 8.32, 0.15], [2.73, 2.26, 3.97], [0.58, 1.28, 5.41], [8.91, 6.23, 9.95], [3.62, 3.96, 9.84], [2.85, 10.95, 5.36], [0.85, 5.49, 0.31], [9.63, 6.3, 1.58], [1.45, 3.81, 5.71], [3.11, 1.34, 9.62], [0.91, 2.71, 7.9], [8.82, 1.39, 0.38], [6.47, 4.97, 5.6], [2.74, 8.32, 3.99], [1.38, 8.72, 6.4], [9.85, 9.01, 2.43], [7.0, 6.32, 1.75], [4.02, 10.16, 2.56], [7.96, 3.71, 3.91], [6.51, 0.86, 1.94], [2.5, 8.99, 11.08], [0.01, 6.12, 6.4], [1.62, 4.79, 3.18], [3.83, 5.82, 3.71], [7.12, 4.8, 8.3], [5.31, 3.52, 3.02], [1.35, 5.36, 8.42], [10.37, 0.51, 3.12], [5.86, 5.24, 10.6], [9.55, 8.74, 5.28], [10.93, 8.05, 10.98], [9.61, 4.33, 8.11], [7.29, 3.12, 9.99], [8.51, 6.54, 3.7], [6.41, 1.35, 4.72], [10.19, 4.12, 2.47], [10.94, 7.76, 8.43], [9.9, 3.63, 5.87], [5.16, 2.22, 10.93], [8.8, 1.3, 8.11], [7.59, 3.64, 1.37], [5.35, 2.2, 8.31], [1.57, 7.15, 2.03], [5.12, 7.8, 0.26], [5.82, 10.02, 4.46], [1.41, 2.99, 10.64], [2.57, 6.3, 5.93], [3.33, 3.87, 1.4], [7.07, 9.17, 2.45], [10.87, 1.07, 10.08], [5.5, 8.54, 8.78], [8.52, 6.24, 6.4], [6.86, 0.41, 9.98], [1.24, 10.14, 1.94], [4.25, 3.88, 5.33], [4.39, 10.34, 10.72], [0.15, 6.68, 3.9], [7.25, 2.83, 6.48], [9.93, 3.71, 10.72], [4.25, 10.74, 8.0], [1.58, 11.08, 7.92], [9.42, 10.01, 9.63]], "Ta": [[9.5, 8.05, 9.66], [8.36, 7.91, 1.9], [4.96, 0.58, 9.39], [5.54, 3.87, 9.18], [6.28, 3.24, 4.61], [3.36, 3.97, 3.28], [3.92, 9.71, 4.49], [9.72, 6.98, 5.13]], "Te": [[4.62, 5.69, 6.06], [10.22, 2.18, 4.5], [5.25, 6.11, 1.02], [0.08, 9.94, 3.4], [6.6, 8.69, 7.26], [7.14, 10.9, 3.39], [2.28, 2.07, 5.82], [10.75, 2.29, 0.46]], "Ti": [[1.33, 1.37, 9.0], [8.72, 0.48, 9.75], [8.64, 4.51, 9.64], [2.96, 10.43, 1.19], [0.21, 5.66, 2.11], [8.51, 4.84, 2.45], [2.05, 4.96, 10.03], [0.23, 4.32, 7.04], [7.76, 1.08, 6.68], [3.27, 2.51, 0.14], [4.04, 8.51, 9.99], [1.46, 7.47, 0.29], [7.03, 2.13, 0.58], [2.12, 6.63, 4.13], [1.25, 7.26, 7.43], [2.73, 9.74, 7.2], [8.16, 4.52, 6.79]]}}, "density": {"method": "The volume that VASP's r²SCAN+rVV10 gave after the learned potential's quench.", "known_error": "It was 4% from the measured density (root mean square) in 45 oxide glasses and dense films.", "g_per_cm3": 5.34}, "thermal_conductivity": {"method": "Calculated by the harmonic theory of Allen and Feldman, in r²SCAN+rVV10 without spin, by our plane-wave PAW DFT code. That relaxed the cell's atoms again at its volume, to 0.003 eV/Å, and found its force constants by perturbation theory, at 500 eV and Γ. They were interpolated to 4×4×4 wavevectors, with the long-ranged forces of the Born charges. A mode's diffusivity sums its couplings to the others by the heat flux, and we gave that sum's delta function a Gaussian's standard deviation of 1.1 meV, which is four spacings of the lower half of the modes. The modes have Bose–Einstein statistics, and the structure is frozen at every temperature. Anharmonicity, the long free paths of sound waves, any electrons' heat and a film's interfaces are left out.", "known_error": "It usually reads low, and it failed its check on films. For about 55 bulk oxide glasses at room temperature, it gave a median 0.8 of the measured value, and 0.65 to 1.1 for eight in ten. About a quarter of those were measured as diffusivities, which we multiplied by our own heat capacities. For 19 oxide and nitride films the median was 0.8 too, but that range was 0.5 to 1.6, and it predicted the changes between one laboratory's films no better than assuming none. In–Zn and In–Ga–Zn oxides read 0.45 to 0.75, and no oxide of Hf or Zr could be checked. Other temperatures are nearly unchecked, and the cold values can be much lower still, as Si₃N₄'s was at 100 K.", "at_300_k_w_per_m_k": 0.804, "along_x_y_and_z_at_300_k_w_per_m_k": [0.818, 0.84, 0.755], "by_temperature_w_per_m_k": {"100 K": 0.391, "150 K": 0.548, "200 K": 0.662, "250 K": 0.744, "300 K": 0.804, "400 K": 0.882, "500 K": 0.927, "600 K": 0.955}}, "dielectric_response": {"method": "Perturbation theory in r²SCAN+rVV10 by our DFT code, on a shifted 2×2×2 mesh, with the ions' part from the harmonic modes at Γ. One soft mode can dominate that part in a cell.", "known_error": "These weren't themselves checked against measurements. In 356 oxide cells both constants were a median 2% above those of a method in VASP, whose static constant erred by about 25% against measured oxides. That one was 1.6 to 1.8 times too high for five of nine films with much La or Zr, and only 0.4 to 0.6 of the four highest measured constants, those of Nb₂O₅, SrTa₂O₆, LaLuO₃ and a bismuth borate.", "electronic_dielectric_constant": 4.93, "static_dielectric_constant": 29.1, "mean_born_charges_e": {"O": -2.57, "Ta": 6.6, "Te": 4.68, "Ti": 5.28}}, "run_times": ["r²SCAN+rVV10 relaxation, perturbation theory with a field and Allen–Feldman sums in our DFT code (103 atoms): 647 s on 16 vCPUs (AMD EPYC)."]}